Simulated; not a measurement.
{"formula": "MgCo6Ga5", "space_group": "Immm", "property": "magnetic moments under pressure", "method": {"name": "r²SCAN, from cells of slightly less and more volume with the shape and atoms relaxed, at 0 K", "program": "dft", "known_error": "In our tests of r²SCAN on three strongly magnetic metals, the net moment's fall with pressure was within 12% of the measured one in two of them, but three times too small in YFe₂, and in 29 crystals whose d ln m/d ln V was 1 or more, another meta-GGA found no magnetic order in half, and typically differed by a factor of two in the rest."}, "notes": ["The remaining notes are on the crystal's structure and ground state.", "r²SCAN puts the magnetic metals Cr, Fe and Co too low in energy beside many of their compounds, so one that has been made can seem unstable, most of all where that element is among its competing phases.", "r²SCAN can give a metal moments that are too large, or that the real one lacks, and can choose the wrong order."], "caution": "The crystal's structure or ground state is in some doubt; see the notes after the results.", "values": {"log_moment_slope_with_log_volume": 4.22, "hydrostatic_bulk_modulus_GPa": 145}, "structure": {"cell": {"a": 4.099, "b": 5.686, "c": 12.287}, "sites": [["Mg", "2a", 0, 0, 0], ["Co", "4h", 0, 0.2358, 0.5], ["Co", "8l", 0, 0.2571, 0.1715], ["Ga", "2d", 0.5, 0, 0.5], ["Ga", "4i", 0, 0, 0.3317], ["Ga", "4j", 0.5, 0, 0.1598]], "relaxed_in": "r²SCAN", "starting_structure": "a calculated one from the Alexandria database"}, "ground_state": {"method": "r²SCAN", "program": "dft", "energy_above_hull_meV_per_atom": 21, "magnetic_order": "antiferromagnetic"}, "notes_on_the_results": {"notes": ["With 2% less and more volume (steps of 0.02 in ln V), and the shape and atoms relaxed, in the same magnetic order, the pressure changes by +3.08 and −2.74 GPa, which is a bulk modulus of 145 GPa. Each 1% of volume changes a by 0.35%, b by 0.30% and c by 0.35%.", "The integral of the spin density's size, which is 0.49 μB per atom, changes by −8.44% when squeezed and by +8.46% when stretched, so d ln m/d ln V is 4.22.", "The remaining notes are on the crystal's structure and ground state.", "In its magnetic order, a distortion strains the crystal by up to 2.0%, which is averaged out in the structure that is given."]}, "run_times": {"this_property": ["r²SCAN relaxation in a fixed cell, 7 runs (24 atoms, 288 k-points, spin-polarised): from 30 s (1 step) to 2.2 min (3 steps) on 16 vCPUs, summing to 7.6 min."]}}